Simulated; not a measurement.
{"formula": "Sr2NiTeO6", "space_group": "C2/m", "property": "band gap", "method": {"name": "HSE06, without phonons or spin–orbit coupling, but for the values that name the coupling", "program": "dft", "known_error": "In our tests on 44 magnetic insulators of 3d metals, HSE06 missed the measured gap, mostly an edge of absorption, by 0.7 eV on average, and was usually too wide."}, "notes": ["Whether the gap is direct is judged in the zone of the magnetic cell, which is twice as large as the crystal's primitive cell and folds its bands.", "Excitations within a partly filled d shell can absorb light far below this gap.", "That is with the moments along c, and is only an estimate, since a magnet's band edges may be other states in the two methods.", "The remaining notes are on the crystal's structure and ground state.", "r²SCAN+U can choose the wrong magnetic order, or give one to a crystal that really has none."], "structure": {"cell": {"a": 9.681, "b": 5.584, "c": 5.648, "beta": 125.54}, "sites": [["Sr", "4i", 0.2503, 0, 0.7475], ["Ni", "2a", 0, 0, 0], ["Te", "2d", 0, 0.5, 0.5], ["O", "4i", 0.2596, 0, 0.2026], ["O", "8j", 0.0303, 0.258, 0.2915]], "relaxed_in": "r²SCAN+U (U = 2.4 eV on Ni)", "starting_structure": "a calculated one from the Materials Project"}, "values": {"band_gap_eV": 3.82, "gap_type": "direct", "least_direct_gap_eV": 3.82, "band_gap_with_spin_orbit_eV": 3.82, "sizes_of_the_largest_moments_within_atomic_spheres_μB": {"Ni": 1.73}}, "measured": ["The measured optical gap is 3.97 eV, at room temperature, by diffuse reflectance, on a powder, taken here to be of the form with space group C2/m (Zaraq et al., Dalton Transactions, 2022).", "Another published value of the optical gap is 3.71 eV, from a Tauc plot for direct transitions, at 298 K, by diffuse reflectance, on a powder, taken here to be of the form with space group C2/m (Alias et al., 2021).", "A measured optical gap includes the effect of vibrations, which usually narrow it, by as much as 1 eV in the widest gaps. The exciton's binding lowers it too, and only some calculations include that. It can lie above a calculated one where the gap is indirect or forbidden, or where it is read from a Tauc plot, which depends on the kind of transition that is assumed."], "ground_state": {"method": "r²SCAN+U", "program": "dft", "energy_above_hull_meV_per_atom": 0, "band_gap_eV": 2.96, "band_gap_with_spin_orbit_eV": 2.96, "magnetic_order": "antiferromagnetic"}, "notes_on_the_results": {"notes": ["Spin–orbit coupling doesn't change the gap in r²SCAN+U on this structure, and so is taken not to change HSE06's."]}, "run_times": {"this_property": ["HSE06 single point with band energies (20 atoms, 36 k-points, bands at 4 k-points, spin-polarised): 5.3 min on 16 vCPUs (AMD EPYC)."]}}